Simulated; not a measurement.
{"material": "amorphous Ba₀.₅Zn₀.₅O₀.₇₃N₀.₁₈ on GaN", "family": "amorphous insulators on GaN and silicon carbide", "design": {"channel": "GaN", "host": "Ba", "guest": "Zn", "share": 0.5, "nitrogen": 0.2}, "what": "one periodic stack of amorphous Ba₀.₅Zn₀.₅O₀.₇₃N₀.₁₈ and GaN(0001), with two interfaces", "formula": "Ba30Ga120Zn30H18N132O51", "method": "Quenched from the melt with the learned potential PET-MAD, and partly relaxed in r²SCAN with the channel's inner planes held. The barriers use this stack's line-up, HSE06 edges for the channel, and dielectric-dependent PBE0 edges for the vibrating glass. The channel is two mirrored halves, whose backs are capped with hydrogen and face each other across a gap.", "check_against_measurements": {"summary": "Barriers for holes were compared with 18 photoemission values from three groups, mostly of simple oxides on GaN. A change of insulator within one group's values was 0.63 eV off, against 1.03 eV for predicting no change, but among the metal oxides alone it was hardly better than predicting no change. Barriers for electrons failed the same check (1.6 eV off, no better than no change), and oxynitrides, the interface's own dipole and the other properties are unchecked.", "properties": {"barrier for holes": {"bar": "missed, with an error in a change of 0.63 eV, where 0.5 was allowed and predicting no change gives 1.03", "least_change_taken_as_resolved": "0.65 eV"}}, "failed": {"barrier for electrons": "an error in a change of 1.63 eV, against a bar of 0.50 and 1.60 for predicting no change"}}, "known_limit": "Against 12 measured cases on GaN and SiC, ten of this method's conduction edges were within about 0.8 eV, as often high as low. MgO's was about 3 eV too low, and that of an oxide of Al and Ti 1.5 eV too high. So a change in the barrier for electrons between insulators was no better than predicting none.", "caveats": ["By our own rule, a cell is partly crystallised if its cations' strongest Bragg peak is over half a perfect crystal's. Glassy ones have 0.15 to 0.4 of it, and some lie between.", "The hybrid's gaps of these glasses can miss those of real films by about 2 eV either way. Silica's is 9.9 eV against a measured 8.9 (Afanas'ev and Stesmans, 2000), and MgO's barriers on GaN are 2.3 eV for holes and 0.1 for electrons, against a measured 1.2 and 2.8 (Supardan and colleagues, 2019)."], "against_photoemission": "This very pair wasn't compared. In the check's ZnO on GaN, the barrier for holes is 0.71 eV below one group's measured value. Nitrogen moves the valence edge, and this design may miss by another amount.", "quench_ps": 13.8, "partly_crystallised": false, "strongest_bragg_peak_of_the_cations": 0.167, "barriers_ev": {"electrons": -0.135, "holes": 0.134}, "r2scan_gap_at_one_k_point_ev": 1.001, "largest_force_left_ev_angstrom": 0.184, "structure_from_learned_potential": {"lattice_angstrom": [[9.567, 5.524, 0.0], [-9.567, 5.524, 0.0], [0.0, 0.0, 54.233]], "sites_fractional": [["Ga", 0.9971, 0.5037, 0.5187], ["Ga", 0.1862, 0.8347, 0.5164], ["Ga", 0.0063, 0.0018, 0.5209], ["Ga", 0.1641, 0.3406, 0.521], ["Ga", 0.3347, 0.6787, 0.5103], ["Ga", 0.3501, 0.1766, 0.5164], ["Ga", 0.5048, 0.5056, 0.5198], ["Ga", 0.6654, 0.8385, 0.5205], ["Ga", 0.4806, 0.0027, 0.5179], ["Ga", 0.6402, 0.3128, 0.5167], ["Ga", 0.8318, 0.6636, 0.5118], ["Ga", 0.8245, 0.1637, 0.5198], ["N", 0.161, 0.662, 0.5032], ["N", 0.3258, 0.0057, 0.5022], ["N", 0.1725, 0.1737, 0.5085], ["N", 0.3356, 0.5072, 0.5071], ["N", 0.5056, 0.8436, 0.5053], ["N", 0.4993, 0.3486, 0.5028], ["N", 0.669, 0.6744, 0.5062], ["N", 0.8374, 0.0003, 0.5078], ["N", 0.6611, 0.1594, 0.5048], ["N", 0.8209, 0.4893, 0.5067], ["N", 0.0067, 0.8308, 0.5079], ["N", 0.995, 0.3337, 0.5073], ["Ga", 0.1642, 0.6657, 0.4679], ["Ga", 0.3336, 0.0012, 0.4679], ["Ga", 0.168, 0.168, 0.4711], ["Ga", 0.3334, 0.498, 0.47], ["Ga", 0.5037, 0.8374, 0.4691], ["Ga", 0.5, 0.3352, 0.4684], ["Ga", 0.6643, 0.6672, 0.4696], ["Ga", 0.834, 0.0004, 0.4711], ["Ga", 0.6667, 0.1654, 0.4696], ["Ga", 0.8315, 0.4963, 0.4695], ["Ga", 0.003, 0.8357, 0.4698], ["Ga", 0.9992, 0.3326, 0.4708], ["N", 0.0, 0.5, 0.4577], ["N", 0.1667, 0.8333, 0.4577], ["N", 0.0, 0.0, 0.4577], ["N", 0.1667, 0.3333, 0.4577], ["N", 0.3333, 0.6667, 0.4577], ["N", 0.3333, 0.1667, 0.4577], ["N", 0.5, 0.5, 0.4577], ["N", 0.6667, 0.8333, 0.4577], ["N", 0.5, 0.0, 0.4577], ["N", 0.6667, 0.3333, 0.4577], ["N", 0.8333, 0.6667, 0.4577], ["N", 0.8333, 0.1667, 0.4577], ["Ga", 0.0, 0.5, 0.4216], ["Ga", 0.1667, 0.8333, 0.4216], ["Ga", 0.0, 0.0, 0.4216], ["Ga", 0.1667, 0.3333, 0.4216], ["Ga", 0.3333, 0.6667, 0.4216], ["Ga", 0.3333, 0.1667, 0.4216], ["Ga", 0.5, 0.5, 0.4216], ["Ga", 0.6667, 0.8333, 0.4216], ["Ga", 0.5, 0.0, 0.4216], ["Ga", 0.6667, 0.3333, 0.4216], ["Ga", 0.8333, 0.6667, 0.4216], ["Ga", 0.8333, 0.1667, 0.4216], ["N", 0.1667, 0.6667, 0.4098], ["N", 0.3333, 1.0, 0.4098], ["N", 0.1667, 0.1667, 0.4098], ["N", 0.3333, 0.5, 0.4098], ["N", 0.5, 0.8333, 0.4098], ["N", 0.5, 0.3333, 0.4098], ["N", 0.6667, 0.6667, 0.4098], ["N", 0.8333, 1.0, 0.4098], ["N", 0.6667, 0.1667, 0.4098], ["N", 0.8333, 0.5, 0.4098], ["N", 0.0, 0.8333, 0.4098], ["N", 1.0, 0.3333, 0.4098], ["Ga", 0.1667, 0.6667, 0.3737], ["Ga", 0.3333, 1.0, 0.3737], ["Ga", 0.1667, 0.1667, 0.3737], ["Ga", 0.3333, 0.5, 0.3737], ["Ga", 0.5, 0.8333, 0.3737], ["Ga", 0.5, 0.3333, 0.3737], ["Ga", 0.6667, 0.6667, 0.3737], ["Ga", 0.8333, 1.0, 0.3737], ["Ga", 0.6667, 0.1667, 0.3737], ["Ga", 0.8333, 0.5, 0.3737], ["Ga", 0.0, 0.8333, 0.3737], ["Ga", 1.0, 0.3333, 0.3737], ["N", 0.0, 0.5, 0.3619], ["N", 0.1667, 0.8333, 0.3619], ["N", 0.0, 0.0, 0.3619], ["N", 0.1667, 0.3333, 0.3619], ["N", 0.3333, 0.6667, 0.3619], ["N", 0.3333, 0.1667, 0.3619], ["N", 0.5, 0.5, 0.3619], ["N", 0.6667, 0.8333, 0.3619], ["N", 0.5, 0.0, 0.3619], ["N", 0.6667, 0.3333, 0.3619], ["N", 0.8333, 0.6667, 0.3619], ["N", 0.8333, 0.1667, 0.3619], ["Ga", 0.0, 0.5, 0.3258], ["Ga", 0.1667, 0.8333, 0.3258], ["Ga", 0.0, 0.0, 0.3258], ["Ga", 0.1667, 0.3333, 0.3258], ["Ga", 0.3333, 0.6667, 0.3258], ["Ga", 0.3333, 0.1667, 0.3258], ["Ga", 0.5, 0.5, 0.3258], ["Ga", 0.6667, 0.8333, 0.3258], ["Ga", 0.5, 0.0, 0.3258], ["Ga", 0.6667, 0.3333, 0.3258], ["Ga", 0.8333, 0.6667, 0.3258], ["Ga", 0.8333, 0.1667, 0.3258], ["N", 0.1667, 0.6667, 0.314], ["N", 0.3333, 1.0, 0.314], ["N", 0.1667, 0.1667, 0.314], ["N", 0.3333, 0.5, 0.314], ["N", 0.5, 0.8333, 0.314], ["N", 0.5, 0.3333, 0.314], ["N", 0.6667, 0.6667, 0.314], ["N", 0.8333, 1.0, 0.314], ["N", 0.6667, 0.1667, 0.314], ["N", 0.8333, 0.5, 0.314], ["N", 0.0, 0.8333, 0.314], ["N", 1.0, 0.3333, 0.314], ["H", 0.3333, 1.0, 0.2952], ["H", 0.1667, 0.1667, 0.2952], ["H", 0.3333, 0.5, 0.2952], ["H", 0.5, 0.8333, 0.2952], ["H", 0.6667, 0.6667, 0.2952], ["H", 0.6667, 0.1667, 0.2952], ["H", 0.8333, 0.5, 0.2952], ["H", 0.0, 0.8333, 0.2952], ["H", 1.0, 0.3333, 0.2952], ["Ga", 0.0011, 0.5021, 0.9986], ["Ga", 0.1753, 0.8407, 0.9984], ["Ga", 0.0022, 0.0016, 0.0001], ["Ga", 0.1655, 0.3323, 0.9997], ["Ga", 0.3355, 0.6659, 0.998], ["Ga", 0.3349, 0.168, 0.0006], ["Ga", 0.4958, 0.5013, 0.9991], ["Ga", 0.6653, 0.8317, 0.0099], ["Ga", 0.5016, 0.9991, 0.0011], ["Ga", 0.6702, 0.3342, 0.9995], ["Ga", 0.8305, 0.668, 0.9982], ["Ga", 0.8278, 0.1632, 0.9977], ["N", 0.1702, 0.6701, 0.0107], ["N", 0.336, 0.0026, 0.0123], ["N", 0.1672, 0.1673, 0.0119], ["N", 0.3307, 0.4999, 0.0115], ["N", 0.4968, 0.8297, 0.0129], ["N", 0.5015, 0.3367, 0.0116], ["N", 0.664, 0.6632, 0.0124], ["N", 0.8343, 0.0005, 0.0121], ["N", 0.6673, 0.1666, 0.0124], ["N", 0.8354, 0.5036, 0.0116], ["N", 0.0027, 0.8344, 0.0113], ["N", 0.9973, 0.3317, 0.0111], ["Ga", 0.1666, 0.667, 0.047], ["Ga", 0.3327, 0.0, 0.048], ["Ga", 0.1673, 0.1674, 0.0479], ["Ga", 0.3329, 0.5001, 0.0475], ["Ga", 0.496, 0.8325, 0.0491], ["Ga", 0.5007, 0.3336, 0.0475], ["Ga", 0.6667, 0.6624, 0.0489], ["Ga", 0.8371, 0.0041, 0.0488], ["Ga", 0.6675, 0.1675, 0.0478], ["Ga", 0.8341, 0.5003, 0.0474], ["Ga", 0.0007, 0.8329, 0.0473], ["Ga", 0.9997, 0.3337, 0.0472], ["N", 0.0, 0.5, 0.0597], ["N", 0.1667, 0.8333, 0.0597], ["N", 0.0, 0.0, 0.0597], ["N", 0.1667, 0.3333, 0.0597], ["N", 0.3333, 0.6667, 0.0597], ["N", 0.3333, 0.1667, 0.0597], ["N", 0.5, 0.5, 0.0597], ["N", 0.6667, 0.8333, 0.0597], ["N", 0.5, 0.0, 0.0597], ["N", 0.6667, 0.3333, 0.0597], ["N", 0.8333, 0.6667, 0.0597], ["N", 0.8333, 0.1667, 0.0597], ["Ga", 0.0, 0.5, 0.0958], ["Ga", 0.1667, 0.8333, 0.0958], ["Ga", 0.0, 0.0, 0.0958], ["Ga", 0.1667, 0.3333, 0.0958], ["Ga", 0.3333, 0.6667, 0.0958], ["Ga", 0.3333, 0.1667, 0.0958], ["Ga", 0.5, 0.5, 0.0958], ["Ga", 0.6667, 0.8333, 0.0958], ["Ga", 0.5, 0.0, 0.0958], ["Ga", 0.6667, 0.3333, 0.0958], ["Ga", 0.8333, 0.6667, 0.0958], ["Ga", 0.8333, 0.1667, 0.0958], ["N", 0.1667, 0.6667, 0.1076], ["N", 0.3333, 1.0, 0.1076], ["N", 0.1667, 0.1667, 0.1076], ["N", 0.3333, 0.5, 0.1076], ["N", 0.5, 0.8333, 0.1076], ["N", 0.5, 0.3333, 0.1076], ["N", 0.6667, 0.6667, 0.1076], ["N", 0.8333, 1.0, 0.1076], ["N", 0.6667, 0.1667, 0.1076], ["N", 0.8333, 0.5, 0.1076], ["N", 0.0, 0.8333, 0.1076], ["N", 1.0, 0.3333, 0.1076], ["Ga", 0.1667, 0.6667, 0.1437], ["Ga", 0.3333, 1.0, 0.1437], ["Ga", 0.1667, 0.1667, 0.1437], ["Ga", 0.3333, 0.5, 0.1437], ["Ga", 0.5, 0.8333, 0.1437], ["Ga", 0.5, 0.3333, 0.1437], ["Ga", 0.6667, 0.6667, 0.1437], ["Ga", 0.8333, 1.0, 0.1437], ["Ga", 0.6667, 0.1667, 0.1437], ["Ga", 0.8333, 0.5, 0.1437], ["Ga", 0.0, 0.8333, 0.1437], ["Ga", 1.0, 0.3333, 0.1437], ["N", 0.0, 0.5, 0.1555], ["N", 0.1667, 0.8333, 0.1555], ["N", 0.0, 0.0, 0.1555], ["N", 0.1667, 0.3333, 0.1555], ["N", 0.3333, 0.6667, 0.1555], ["N", 0.3333, 0.1667, 0.1555], ["N", 0.5, 0.5, 0.1555], ["N", 0.6667, 0.8333, 0.1555], ["N", 0.5, 0.0, 0.1555], ["N", 0.6667, 0.3333, 0.1555], ["N", 0.8333, 0.6667, 0.1555], ["N", 0.8333, 0.1667, 0.1555], ["Ga", 0.0, 0.5, 0.1916], ["Ga", 0.1667, 0.8333, 0.1916], ["Ga", 0.0, 0.0, 0.1916], ["Ga", 0.1667, 0.3333, 0.1916], ["Ga", 0.3333, 0.6667, 0.1916], ["Ga", 0.3333, 0.1667, 0.1916], ["Ga", 0.5, 0.5, 0.1916], ["Ga", 0.6667, 0.8333, 0.1916], ["Ga", 0.5, 0.0, 0.1916], ["Ga", 0.6667, 0.3333, 0.1916], ["Ga", 0.8333, 0.6667, 0.1916], ["Ga", 0.8333, 0.1667, 0.1916], ["N", 0.1667, 0.6667, 0.2034], ["N", 0.3333, 1.0, 0.2034], ["N", 0.1667, 0.1667, 0.2034], ["N", 0.3333, 0.5, 0.2034], ["N", 0.5, 0.8333, 0.2034], ["N", 0.5, 0.3333, 0.2034], ["N", 0.6667, 0.6667, 0.2034], ["N", 0.8333, 1.0, 0.2034], ["N", 0.6667, 0.1667, 0.2034], ["N", 0.8333, 0.5, 0.2034], ["N", 0.0, 0.8333, 0.2034], ["N", 1.0, 0.3333, 0.2034], ["H", 0.3333, 1.0, 0.2222], ["H", 0.1667, 0.1667, 0.2222], ["H", 0.3333, 0.5, 0.2222], ["H", 0.5, 0.8333, 0.2222], ["H", 0.6667, 0.6667, 0.2222], ["H", 0.6667, 0.1667, 0.2222], ["H", 0.8333, 0.5, 0.2222], ["H", 0.0, 0.8333, 0.2222], ["H", 1.0, 0.3333, 0.2222], ["Ba", 0.3399, 0.4031, 0.7143], ["N", 0.5218, 0.4991, 0.5547], ["O", 0.9334, 0.2897, 0.8601], ["Zn", 0.5545, 0.2678, 0.6253], ["Zn", 0.3964, 0.0038, 0.854], ["O", 0.7567, 0.1111, 0.805], ["O", 0.4649, 0.2388, 0.5953], ["Zn", 0.0051, 0.8203, 0.9602], ["O", 0.8795, 0.895, 0.6777], ["Zn", 0.1725, 0.6776, 0.9571], ["Zn", 0.5148, 0.3509, 0.9589], ["Ba", 0.8828, 0.7287, 0.6356], ["N", 0.1904, 0.8572, 0.9612], ["N", 0.2588, 0.5881, 0.8828], ["Ba", 0.9331, 0.3627, 0.5796], ["O", 0.7287, 0.9684, 0.9081], ["Ba", 0.0046, 0.0356, 0.7251], ["O", 0.051, 0.7392, 0.8045], ["Ba", 0.3947, 0.6715, 0.6568], ["O", 0.3751, 0.1601, 0.8437], ["O", 0.0221, 0.9908, 0.5543], ["O", 0.8165, 0.8069, 0.7433], ["Zn", 0.8339, 0.5148, 0.9569], ["Ba", 0.716, 0.2784, 0.8375], ["O", 0.0563, 0.2187, 0.6114], ["Ba", 0.4242, 0.2279, 0.8929], ["O", 0.7631, 0.5045, 0.8092], ["Zn", 0.9323, 0.2796, 0.7049], ["N", 0.2593, 0.3708, 0.8479], ["O", 0.7983, 0.7488, 0.5934], ["Ba", 0.5538, 0.8785, 0.822], ["O", 0.3351, 0.8696, 0.8275], ["Ba", 0.012, 0.2404, 0.8148], ["Zn", 0.2813, 0.9623, 0.6255], ["Zn", 0.404, 0.5857, 0.8634], ["Ba", 0.3423, 0.6309, 0.568], ["Zn", 0.7043, 0.6126, 0.8682], ["Zn", 0.6123, 0.0456, 0.635], ["O", 0.6633, 0.3933, 0.6504], ["Ba", 0.6636, 0.7503, 0.7052], ["O", 0.7874, 0.1509, 0.5528], ["O", 0.6225, 0.4948, 0.7065], ["O", 0.2347, 0.1492, 0.6994], ["Ba", 0.7278, 0.8855, 0.9504], ["O", 0.323, 0.9046, 0.7081], ["O", 0.1091, 0.9552, 0.6244], ["Ba", 0.117, 0.6492, 0.7023], ["O", 0.3228, 0.8539, 0.541], ["O", 0.7174, 0.1714, 0.6112], ["N", 0.825, 0.4957, 0.7562], ["Ba", 0.0503, 0.7738, 0.5766], ["O", 0.8982, 0.7696, 0.8682], ["Ba", 0.5108, 0.0364, 0.5776], ["O", 0.6291, 0.812, 0.554], ["O", 0.5775, 0.2255, 0.7324], ["Ba", 0.8612, 0.7806, 0.82], ["O", 0.1974, 0.1611, 0.9161], ["Zn", 0.3679, 0.0191, 0.9508], ["Zn", 0.8165, 0.6525, 0.7487], ["Ba", 0.5617, 0.1202, 0.6884], ["Zn", 0.9326, 0.5907, 0.7858], ["O", 0.3377, 0.1726, 0.9659], ["Zn", 0.2089, 0.1801, 0.8452], ["O", 0.1658, 0.365, 0.5544], ["Zn", 0.1319, 0.4045, 0.8685], ["Zn", 0.2784, 0.0358, 0.7182], ["Ba", 0.4975, 0.4166, 0.827], ["O", 0.947, 0.2048, 0.6742], ["O", 0.4922, 0.2631, 0.7868], ["N", 0.4908, 0.186, 0.5413], ["O", 0.4813, 0.4972, 0.965], ["Ba", 0.1438, 0.1454, 0.6556], ["O", 0.3564, 0.6479, 0.7098], ["Ba", 0.0722, 0.9021, 0.9047], ["Zn", 0.5616, 0.4382, 0.6721], ["Zn", 0.6629, 0.6587, 0.57], ["O", 0.2423, 0.0659, 0.7521], ["O", 0.5131, 0.1066, 0.9234], ["O", 0.6479, 0.4209, 0.8692], ["Zn", 0.67, 0.4031, 0.7788], ["Zn", 0.5264, 0.3388, 0.5646], ["Ba", 0.4439, 0.8604, 0.9016], ["O", 0.973, 0.5791, 0.6117], ["Ba", 0.3067, 0.4819, 0.9332], ["O", 0.9988, 0.9957, 0.9657], ["O", 0.3383, 0.6665, 0.9639], ["Ba", 0.8077, 0.9563, 0.8683], ["N", 0.672, 0.3355, 0.9641], ["O", 0.851, 0.3916, 0.6984], ["O", 0.0137, 0.5644, 0.5503], ["Ba", 0.7423, 0.1502, 0.7554], ["N", 0.8211, 0.6793, 0.963], ["Zn", 0.1597, 0.1533, 0.9504], ["O", 0.5861, 0.0414, 0.8636], ["O", 0.633, 0.967, 0.7216], ["Ba", 0.7675, 0.2124, 0.9017], ["Ba", 0.2152, 0.1931, 0.5783], ["O", 0.4016, 0.4527, 0.6702], ["O", 0.0523, 0.0418, 0.8267], ["Ba", 0.8337, 0.9939, 0.5836], ["Zn", 0.9747, 0.3204, 0.9582], ["O", 0.4529, 0.0777, 0.6425], ["Zn", 0.4441, 0.8372, 0.7185], ["N", 0.817, 0.1444, 0.9624], ["N", 0.0052, 0.504, 0.9621], ["O", 0.2877, 0.8377, 0.6019], ["Zn", 0.6502, 0.1574, 0.9547], ["O", 0.1491, 0.3133, 0.9654], ["Zn", 0.7271, 0.4139, 0.721], ["N", 0.2918, 0.5786, 0.6135], ["O", 0.6209, 0.9382, 0.6605], ["N", 0.5947, 0.6893, 0.8513], ["Ba", 0.1249, 0.6964, 0.8523], ["Ba", 0.2464, 0.9988, 0.8001], ["Zn", 0.4355, 0.1911, 0.7544], ["Zn", 0.1817, 0.3977, 0.6153], ["O", 0.1409, 0.636, 0.6588], ["O", 0.5035, 0.9808, 0.968], ["Zn", 0.8106, 0.0145, 0.6695], ["Ba", 0.9014, 0.3918, 0.648], ["O", 0.2655, 0.9179, 0.8817], ["Zn", 0.1679, 0.6577, 0.621], ["O", 0.9831, 0.2434, 0.7353]]}, "structure_after_r2scan": {"lattice_angstrom": [[9.567, 5.524, 0.0], [-9.567, 5.524, 0.0], [0.0, 0.0, 54.233]], "sites_fractional": [["Ga", 0.9948, 0.4984, 0.5181], ["Ga", 0.1815, 0.8256, 0.5162], ["Ga", 0.0089, 0.9982, 0.5206], ["Ga", 0.1672, 0.3399, 0.521], ["Ga", 0.3309, 0.6882, 0.5156], ["Ga", 0.3507, 0.17, 0.5159], ["Ga", 0.5031, 0.5013, 0.5201], ["Ga", 0.6646, 0.8342, 0.5207], ["Ga", 0.4968, 0.0155, 0.5161], ["Ga", 0.6453, 0.3148, 0.516], ["Ga", 0.8315, 0.6619, 0.5119], ["Ga", 0.8276, 0.1599, 0.5193], ["N", 0.1565, 0.6554, 0.5026], ["N", 0.327, 0.9969, 0.5029], ["N", 0.175, 0.1714, 0.5084], ["N", 0.337, 0.513, 0.5086], ["N", 0.5067, 0.8463, 0.5061], ["N", 0.4986, 0.3437, 0.503], ["N", 0.6673, 0.6703, 0.5062], ["N", 0.8386, 0.9957, 0.5077], ["N", 0.6711, 0.1662, 0.5036], ["N", 0.8211, 0.4888, 0.5061], ["N", 0.0066, 0.8282, 0.5073], ["N", 0.9971, 0.3299, 0.5072], ["Ga", 0.1652, 0.6649, 0.468], ["Ga", 0.3329, 0.9999, 0.468], ["Ga", 0.1681, 0.1682, 0.4711], ["Ga", 0.3335, 0.5011, 0.4712], ["Ga", 0.5022, 0.8359, 0.4699], ["Ga", 0.5, 0.3353, 0.4684], ["Ga", 0.6642, 0.6669, 0.4697], ["Ga", 0.8338, 0.9994, 0.4711], ["Ga", 0.6682, 0.1665, 0.4687], ["Ga", 0.8319, 0.4966, 0.4694], ["Ga", 0.0028, 0.835, 0.4698], ["Ga", 0.9995, 0.3323, 0.4708], ["N", 0.0, 0.5, 0.4577], ["N", 0.1667, 0.8333, 0.4577], ["N", 0.0, 0.0, 0.4577], ["N", 0.1667, 0.3333, 0.4577], ["N", 0.3333, 0.6667, 0.4577], ["N", 0.3333, 0.1667, 0.4577], ["N", 0.5, 0.5, 0.4577], ["N", 0.6667, 0.8333, 0.4577], ["N", 0.5, 0.0, 0.4577], ["N", 0.6667, 0.3333, 0.4577], ["N", 0.8333, 0.6667, 0.4577], ["N", 0.8333, 0.1667, 0.4577], ["Ga", 0.0, 0.5, 0.4216], ["Ga", 0.1667, 0.8333, 0.4216], ["Ga", 0.0, 0.0, 0.4216], ["Ga", 0.1667, 0.3333, 0.4216], ["Ga", 0.3333, 0.6667, 0.4216], ["Ga", 0.3333, 0.1667, 0.4216], ["Ga", 0.5, 0.5, 0.4216], ["Ga", 0.6667, 0.8333, 0.4216], ["Ga", 0.5, 0.0, 0.4216], ["Ga", 0.6667, 0.3333, 0.4216], ["Ga", 0.8333, 0.6667, 0.4216], ["Ga", 0.8333, 0.1667, 0.4216], ["N", 0.1667, 0.6667, 0.4098], ["N", 0.3333, 1.0, 0.4098], ["N", 0.1667, 0.1667, 0.4098], ["N", 0.3333, 0.5, 0.4098], ["N", 0.5, 0.8333, 0.4098], ["N", 0.5, 0.3333, 0.4098], ["N", 0.6667, 0.6667, 0.4098], ["N", 0.8333, 1.0, 0.4098], ["N", 0.6667, 0.1667, 0.4098], ["N", 0.8333, 0.5, 0.4098], ["N", 0.0, 0.8333, 0.4098], ["N", 1.0, 0.3333, 0.4098], ["Ga", 0.1667, 0.6667, 0.3737], ["Ga", 0.3333, 1.0, 0.3737], ["Ga", 0.1667, 0.1667, 0.3737], ["Ga", 0.3333, 0.5, 0.3737], ["Ga", 0.5, 0.8333, 0.3737], ["Ga", 0.5, 0.3333, 0.3737], ["Ga", 0.6667, 0.6667, 0.3737], ["Ga", 0.8333, 1.0, 0.3737], ["Ga", 0.6667, 0.1667, 0.3737], ["Ga", 0.8333, 0.5, 0.3737], ["Ga", 0.0, 0.8333, 0.3737], ["Ga", 1.0, 0.3333, 0.3737], ["N", 0.0, 0.5, 0.3619], ["N", 0.1667, 0.8333, 0.3619], ["N", 0.0, 0.0, 0.3619], ["N", 0.1667, 0.3333, 0.3619], ["N", 0.3333, 0.6667, 0.3619], ["N", 0.3333, 0.1667, 0.3619], ["N", 0.5, 0.5, 0.3619], ["N", 0.6667, 0.8333, 0.3619], ["N", 0.5, 0.0, 0.3619], ["N", 0.6667, 0.3333, 0.3619], ["N", 0.8333, 0.6667, 0.3619], ["N", 0.8333, 0.1667, 0.3619], ["Ga", 0.0, 0.5, 0.3258], ["Ga", 0.1667, 0.8333, 0.3258], ["Ga", 0.0, 0.0, 0.3258], ["Ga", 0.1667, 0.3333, 0.3258], ["Ga", 0.3333, 0.6667, 0.3258], ["Ga", 0.3333, 0.1667, 0.3258], ["Ga", 0.5, 0.5, 0.3258], ["Ga", 0.6667, 0.8333, 0.3258], ["Ga", 0.5, 0.0, 0.3258], ["Ga", 0.6667, 0.3333, 0.3258], ["Ga", 0.8333, 0.6667, 0.3258], ["Ga", 0.8333, 0.1667, 0.3258], ["N", 0.1667, 0.6667, 0.314], ["N", 0.3333, 1.0, 0.314], ["N", 0.1667, 0.1667, 0.314], ["N", 0.3333, 0.5, 0.314], ["N", 0.5, 0.8333, 0.314], ["N", 0.5, 0.3333, 0.314], ["N", 0.6667, 0.6667, 0.314], ["N", 0.8333, 1.0, 0.314], ["N", 0.6667, 0.1667, 0.314], ["N", 0.8333, 0.5, 0.314], ["N", 0.0, 0.8333, 0.314], ["N", 1.0, 0.3333, 0.314], ["H", 0.3333, 1.0, 0.2952], ["H", 0.1667, 0.1667, 0.2952], ["H", 0.3333, 0.5, 0.2952], ["H", 0.5, 0.8333, 0.2952], ["H", 0.6667, 0.6667, 0.2952], ["H", 0.6667, 0.1667, 0.2952], ["H", 0.8333, 0.5, 0.2952], ["H", 0.0, 0.8333, 0.2952], ["H", 1.0, 0.3333, 0.2952], ["Ga", 0.0003, 0.5016, 0.9984], ["Ga", 0.1742, 0.8398, 0.9982], ["Ga", 0.0015, 0.0008, 0.9999], ["Ga", 0.1649, 0.3319, 0.9997], ["Ga", 0.3352, 0.6649, 0.9978], ["Ga", 0.3337, 0.1668, 0.0006], ["Ga", 0.4945, 0.5, 0.9988], ["Ga", 0.6648, 0.8311, 0.0095], ["Ga", 0.5004, 0.9981, 0.0011], ["Ga", 0.6686, 0.3329, 0.9993], ["Ga", 0.8292, 0.6668, 0.998], ["Ga", 0.8271, 0.1624, 0.9975], ["N", 0.1698, 0.6695, 0.0106], ["N", 0.3349, 0.0017, 0.0122], ["N", 0.1664, 0.1665, 0.0119], ["N", 0.3302, 0.4993, 0.0115], ["N", 0.4963, 0.8289, 0.0128], ["N", 0.5005, 0.3356, 0.0116], ["N", 0.663, 0.6624, 0.0123], ["N", 0.834, 0.0001, 0.012], ["N", 0.6667, 0.1658, 0.0123], ["N", 0.8344, 0.5024, 0.0115], ["N", 0.0017, 0.8334, 0.0112], ["N", 0.9967, 0.3314, 0.0111], ["Ga", 0.1666, 0.6669, 0.0469], ["Ga", 0.3326, 0.9999, 0.0479], ["Ga", 0.1672, 0.1673, 0.0478], ["Ga", 0.3327, 0.5, 0.0474], ["Ga", 0.4959, 0.8323, 0.049], ["Ga", 0.5005, 0.3335, 0.0475], ["Ga", 0.6665, 0.6624, 0.0487], ["Ga", 0.837, 0.004, 0.0486], ["Ga", 0.6675, 0.1675, 0.0477], ["Ga", 0.834, 0.5002, 0.0472], ["Ga", 0.0007, 0.8328, 0.0471], ["Ga", 0.9995, 0.3337, 0.0471], ["N", 0.0, 0.5, 0.0597], ["N", 0.1667, 0.8333, 0.0597], ["N", 0.0, 0.0, 0.0597], ["N", 0.1667, 0.3333, 0.0597], ["N", 0.3333, 0.6667, 0.0597], ["N", 0.3333, 0.1667, 0.0597], ["N", 0.5, 0.5, 0.0597], ["N", 0.6667, 0.8333, 0.0597], ["N", 0.5, 0.0, 0.0597], ["N", 0.6667, 0.3333, 0.0597], ["N", 0.8333, 0.6667, 0.0597], ["N", 0.8333, 0.1667, 0.0597], ["Ga", 0.0, 0.5, 0.0958], ["Ga", 0.1667, 0.8333, 0.0958], ["Ga", 0.0, 0.0, 0.0958], ["Ga", 0.1667, 0.3333, 0.0958], ["Ga", 0.3333, 0.6667, 0.0958], ["Ga", 0.3333, 0.1667, 0.0958], ["Ga", 0.5, 0.5, 0.0958], ["Ga", 0.6667, 0.8333, 0.0958], ["Ga", 0.5, 0.0, 0.0958], ["Ga", 0.6667, 0.3333, 0.0958], ["Ga", 0.8333, 0.6667, 0.0958], ["Ga", 0.8333, 0.1667, 0.0958], ["N", 0.1667, 0.6667, 0.1076], ["N", 0.3333, 1.0, 0.1076], ["N", 0.1667, 0.1667, 0.1076], ["N", 0.3333, 0.5, 0.1076], ["N", 0.5, 0.8333, 0.1076], ["N", 0.5, 0.3333, 0.1076], ["N", 0.6667, 0.6667, 0.1076], ["N", 0.8333, 1.0, 0.1076], ["N", 0.6667, 0.1667, 0.1076], ["N", 0.8333, 0.5, 0.1076], ["N", 0.0, 0.8333, 0.1076], ["N", 1.0, 0.3333, 0.1076], ["Ga", 0.1667, 0.6667, 0.1437], ["Ga", 0.3333, 1.0, 0.1437], ["Ga", 0.1667, 0.1667, 0.1437], ["Ga", 0.3333, 0.5, 0.1437], ["Ga", 0.5, 0.8333, 0.1437], ["Ga", 0.5, 0.3333, 0.1437], ["Ga", 0.6667, 0.6667, 0.1437], ["Ga", 0.8333, 1.0, 0.1437], ["Ga", 0.6667, 0.1667, 0.1437], ["Ga", 0.8333, 0.5, 0.1437], ["Ga", 0.0, 0.8333, 0.1437], ["Ga", 1.0, 0.3333, 0.1437], ["N", 0.0, 0.5, 0.1555], ["N", 0.1667, 0.8333, 0.1555], ["N", 0.0, 0.0, 0.1555], ["N", 0.1667, 0.3333, 0.1555], ["N", 0.3333, 0.6667, 0.1555], ["N", 0.3333, 0.1667, 0.1555], ["N", 0.5, 0.5, 0.1555], ["N", 0.6667, 0.8333, 0.1555], ["N", 0.5, 0.0, 0.1555], ["N", 0.6667, 0.3333, 0.1555], ["N", 0.8333, 0.6667, 0.1555], ["N", 0.8333, 0.1667, 0.1555], ["Ga", 0.0, 0.5, 0.1916], ["Ga", 0.1667, 0.8333, 0.1916], ["Ga", 0.0, 0.0, 0.1916], ["Ga", 0.1667, 0.3333, 0.1916], ["Ga", 0.3333, 0.6667, 0.1916], ["Ga", 0.3333, 0.1667, 0.1916], ["Ga", 0.5, 0.5, 0.1916], ["Ga", 0.6667, 0.8333, 0.1916], ["Ga", 0.5, 0.0, 0.1916], ["Ga", 0.6667, 0.3333, 0.1916], ["Ga", 0.8333, 0.6667, 0.1916], ["Ga", 0.8333, 0.1667, 0.1916], ["N", 0.1667, 0.6667, 0.2034], ["N", 0.3333, 1.0, 0.2034], ["N", 0.1667, 0.1667, 0.2034], ["N", 0.3333, 0.5, 0.2034], ["N", 0.5, 0.8333, 0.2034], ["N", 0.5, 0.3333, 0.2034], ["N", 0.6667, 0.6667, 0.2034], ["N", 0.8333, 1.0, 0.2034], ["N", 0.6667, 0.1667, 0.2034], ["N", 0.8333, 0.5, 0.2034], ["N", 0.0, 0.8333, 0.2034], ["N", 1.0, 0.3333, 0.2034], ["H", 0.3333, 1.0, 0.2222], ["H", 0.1667, 0.1667, 0.2222], ["H", 0.3333, 0.5, 0.2222], ["H", 0.5, 0.8333, 0.2222], ["H", 0.6667, 0.6667, 0.2222], ["H", 0.6667, 0.1667, 0.2222], ["H", 0.8333, 0.5, 0.2222], ["H", 0.0, 0.8333, 0.2222], ["H", 1.0, 0.3333, 0.2222], ["Ba", 0.3559, 0.3876, 0.7133], ["N", 0.5235, 0.4795, 0.5546], ["O", 0.9174, 0.2737, 0.8592], ["Zn", 0.5583, 0.2347, 0.6264], ["Zn", 0.379, 0.9864, 0.8553], ["O", 0.7354, 0.069, 0.8064], ["O", 0.4848, 0.2225, 0.5951], ["Zn", 0.0015, 0.8161, 0.9596], ["O", 0.8986, 0.8719, 0.6756], ["Zn", 0.174, 0.6761, 0.9569], ["Zn", 0.5108, 0.3474, 0.9589], ["Ba", 0.8718, 0.6791, 0.6345], ["N", 0.1875, 0.8547, 0.9612], ["N", 0.2452, 0.5735, 0.8834], ["Ba", 0.9371, 0.3467, 0.5789], ["O", 0.7267, 0.9603, 0.9074], ["Ba", 0.0153, 0.0001, 0.7263], ["O", 0.0384, 0.7253, 0.8039], ["Ba", 0.3821, 0.6472, 0.6577], ["O", 0.3639, 0.1475, 0.8449], ["O", 0.0333, 0.982, 0.5537], ["O", 0.8099, 0.7765, 0.7418], ["Zn", 0.8302, 0.512, 0.9566], ["Ba", 0.6926, 0.2519, 0.8367], ["O", 0.0662, 0.1529, 0.6129], ["Ba", 0.4195, 0.2211, 0.8934], ["O", 0.7516, 0.4913, 0.8093], ["Zn", 0.9337, 0.2361, 0.7061], ["N", 0.2442, 0.3597, 0.8461], ["O", 0.8039, 0.7309, 0.5924], ["Ba", 0.5242, 0.8458, 0.8231], ["O", 0.3124, 0.8492, 0.8291], ["Ba", 0.9954, 0.2248, 0.8152], ["Zn", 0.2885, 0.9107, 0.6259], ["Zn", 0.3882, 0.5661, 0.8638], ["Ba", 0.3447, 0.6071, 0.5726], ["Zn", 0.6972, 0.5992, 0.8681], ["Zn", 0.6177, 0.0101, 0.6344], ["O", 0.665, 0.3509, 0.653], ["Ba", 0.6695, 0.7355, 0.7017], ["O", 0.7803, 0.1343, 0.5519], ["O", 0.6646, 0.4873, 0.7117], ["O", 0.2546, 0.1373, 0.6992], ["Ba", 0.7244, 0.8846, 0.9501], ["O", 0.3118, 0.8721, 0.706], ["O", 0.1105, 0.8871, 0.6245], ["Ba", 0.0872, 0.6185, 0.702], ["O", 0.2982, 0.8049, 0.5416], ["O", 0.7254, 0.1372, 0.6109], ["N", 0.8209, 0.4657, 0.757], ["Ba", 0.0565, 0.754, 0.5773], ["O", 0.8889, 0.7578, 0.8678], ["Ba", 0.5238, 0.0166, 0.5763], ["O", 0.6296, 0.7971, 0.5541], ["O", 0.571, 0.1819, 0.7323], ["Ba", 0.8492, 0.7667, 0.8189], ["O", 0.1967, 0.1701, 0.9164], ["Zn", 0.3653, 0.0153, 0.9506], ["Zn", 0.7827, 0.6021, 0.7431], ["Ba", 0.5635, 0.079, 0.6887], ["Zn", 0.9258, 0.5793, 0.7844], ["O", 0.3353, 0.169, 0.9659], ["Zn", 0.199, 0.1696, 0.8446], ["O", 0.1645, 0.351, 0.5548], ["Zn", 0.1175, 0.3918, 0.8678], ["Zn", 0.2952, 0.0195, 0.718], ["Ba", 0.4886, 0.4054, 0.8272], ["O", 0.966, 0.1785, 0.6745], ["O", 0.4914, 0.2352, 0.7885], ["N", 0.4944, 0.1709, 0.54], ["O", 0.4787, 0.4947, 0.9649], ["Ba", 0.1417, 0.0732, 0.6554], ["O", 0.3068, 0.5932, 0.7095], ["Ba", 0.0584, 0.9102, 0.9044], ["Zn", 0.6073, 0.4322, 0.6767], ["Zn", 0.6667, 0.6433, 0.5691], ["O", 0.2474, 0.0402, 0.7519], ["O", 0.511, 0.1, 0.9234], ["O", 0.6417, 0.4066, 0.8695], ["Zn", 0.668, 0.3798, 0.78], ["Zn", 0.5437, 0.3256, 0.5646], ["Ba", 0.4314, 0.8493, 0.9025], ["O", 0.9655, 0.5436, 0.6101], ["Ba", 0.3028, 0.4765, 0.9325], ["O", 0.9967, 0.9937, 0.9655], ["O", 0.3392, 0.6644, 0.9636], ["Ba", 0.7865, 0.939, 0.8663], ["N", 0.6685, 0.332, 0.964], ["O", 0.8515, 0.3466, 0.6988], ["O", 0.9949, 0.5412, 0.5502], ["Ba", 0.7164, 0.0808, 0.7566], ["N", 0.8153, 0.677, 0.9628], ["Zn", 0.1583, 0.1533, 0.9508], ["O", 0.5691, 0.0188, 0.8637], ["O", 0.5991, 0.9078, 0.7217], ["Ba", 0.764, 0.2035, 0.9011], ["Ba", 0.2329, 0.1864, 0.5762], ["O", 0.4864, 0.505, 0.6753], ["O", 0.0422, 0.0291, 0.826], ["Ba", 0.8441, 0.9773, 0.5835], ["Zn", 0.9731, 0.3201, 0.958], ["O", 0.4586, 0.0413, 0.6418], ["Zn", 0.411, 0.7813, 0.7181], ["N", 0.815, 0.143, 0.9621], ["N", 0.0033, 0.5041, 0.962], ["O", 0.3083, 0.7919, 0.6027], ["Zn", 0.6472, 0.154, 0.9542], ["O", 0.1476, 0.313, 0.9656], ["Zn", 0.7387, 0.3647, 0.7242], ["N", 0.2633, 0.5162, 0.617], ["O", 0.6349, 0.9102, 0.6607], ["N", 0.5799, 0.6669, 0.8513], ["Ba", 0.1019, 0.6815, 0.8546], ["Ba", 0.2331, 0.9814, 0.8011], ["Zn", 0.4408, 0.1637, 0.7563], ["Zn", 0.1642, 0.3345, 0.619], ["O", 0.1188, 0.6028, 0.6586], ["O", 0.5009, 0.9778, 0.9681], ["Zn", 0.8293, 0.9924, 0.6672], ["Ba", 0.9026, 0.3519, 0.6491], ["O", 0.2504, 0.9072, 0.8836], ["Zn", 0.1542, 0.6136, 0.6216], ["O", 0.9524, 0.1779, 0.7371]]}, "definitions": "The barrier for holes is the channel's valence edge less the insulator's, and that for electrons is the insulator's conduction edge less the channel's. By our own rule, the glass's valence edge passes over one filled level for every 20 anions, which in oxides usually puts it 0.2 to 0.7 eV under the highest, and with nitrogen can put it further. Its conduction edge passes over up to as many empty levels that are spread over fewer than ten atoms.", "run_times": ["r²SCAN and HSE06 on the channel's crystal (4 atoms): 11 s on 16 vCPUs (Intel Xeon).", "melt, quench and vibrations of the glass with PET-MAD, 6 runs (111 atoms): 1,650 to 3,143 s each on 4 vCPUs (AMD EPYC).", "r²SCAN relaxation of the glass in the DFT code, 6 runs (111 atoms): 178 to 2,429 s each on 16 vCPUs (AMD EPYC, Intel Xeon).", "levels of the glass in the DFT code, once with HSE06 and twice with dielectric-dependent PBE0, 6 runs (111 atoms): 497 to 896 s each on 16 vCPUs (AMD EPYC).", "melt and quench of the insulator on the channel with PET-MAD, 10 runs (291 atoms): 720 to 1,824 s each on 16 vCPUs (AMD EPYC, Intel Xeon).", "r²SCAN relaxation of the stack in the DFT code, 10 runs (381 atoms): 644 to 1,978 s each on 16 vCPUs (AMD EPYC, Intel Xeon)."]}